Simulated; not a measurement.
{"film": "hydrogenated amorphous silicon carbonitride (SiCN:H) with 39% H", "gas": "H₂O", "bond": "Si–H", "reaction": "Si–H + H₂O → Si–OH + H₂", "method": "Plane-wave PAW DFT in VASP 6.6.1, at Γ, in fixed periodic cells with one molecule and no spin. The learned potential PET-MAD, with D3(BJ), proposed paths from each bond's roomiest sides, chose the bonds that DFT repeats, and chose the optimiser's steps. r²SCAN+rVV10 converged every minimum and saddle on its own forces at 400 eV, and relaxed down both sides of each saddle. Vibrations, and the energies that an outcome or a doubt quotes, are also at those settings. The other energies are single points at those structures, at 600 eV and with harder PAW datasets for most non-metals, in r²SCAN+rVV10, r²SCAN, rev-vdW-DF2 and PBE0-D3(BJ), of which the last three may prefer other structures. The top and the products were also tried as a triplet and with opposed spins, in r²SCAN+rVV10.", "cells": "The film is modelled by 5 periodic cells, with no surface, which were chosen from 12 for a low energy and a wide gap. Each was built from chosen groups, with no dangling bond, by Wooten, Winer and Weaire's bond switching on our own rough springs, at a chosen 1.9 g/cm³, so its chemistry is assumed, and a deposited film has more defects. The learned potential PET-MAD-S 1.6 then relaxed each, with or without a brief anneal, and kept whichever of 50 or more local disturbances lowered it, and r²SCAN+rVV10 relaxed it to zero stress. This record uses 3 of them, with their atoms relaxed again in VASP.", "atoms_in_a_cell": {"Si": 36, "N": 22, "C": 28, "H": 54}, "check_against_measurements": "These reactions missed our check against the literature, which is thin, and covers only H₂O and H₂ at Si–O, Ge–O, Si–Si and Si–N. With zero-point energies, r²SCAN+rVV10's lowest energies of reaction were 0.5 to 1.6 eV under four measured enthalpies, in silica, a sodium silicate and amorphous silicon, with one sign right. That mean error of 1.1 eV, or 530% of their size, misses both our first mark of 35% and the looser 0.3 eV that replaced it. Looking afterwards, we found each measured value between our lowest and typical ones, so these quickly made cells' most strained bonds are probably weaker than those that such measurements see. Only two of three measured orders were right, as H₂ came out harder to free from silicon than from its nitride. Two barriers met their mark of 25% on average, which says little: H₂'s release from silicon was 36% too high, and SiO₂'s typical barrier for H₂O matched a value that a model only extrapolates from the growth of cracks.", "known_errors": "In 14 such reactions of small molecules, all four functionals put the top too low against CCSD(T), by 0.16 to 0.23 eV on average (12 to 18%). So their agreement doesn't bound the error, and a rate may be 10³ to 10⁴ times too high at 25 °C, though tunnelling would raise the true one. Their energies of reaction were 0.03 to 0.05 eV off (4 to 8%). At 26 bonds in films, none of them a sulphide or selenide, our second DFT code agreed in r²SCAN+rVV10 to about 0.01 eV (1 to 2%). So did a 2×2×2 mesh, but for In₂O₃ and silicon's Si–Si, where it was 0.05 to 0.08 eV higher (3 to 13%). The search can miss the molecule's lowest pose near a bond, which leaves a barrier too low. The rest is by the learned potential. In a cell twice as wide, tops moved by 0.05 eV on average (3%) and products by 0.08 eV (13%), mostly down. The choice of random bonds leaves a typical value unsure by about 0.2 eV (11% of a top, and 27% of an energy of reaction), and a lowest value depends on these cells' few most strained bonds. In eight cases of silicon's compounds with no metal, a search with twice the effort moved no lowest or median top or energy of reaction by over 0.07 eV (7% of their mean size).", "definitions": "The molecule H–Y splits across one of the film's bonds M–X, to give M–Y and X–H. Here M is Si, X is H, and Y is the molecule's O. Energies over the free gas include the strain of making room in a cell of fixed volume, which a surface would spare, and which can outweigh the bonds' own energies in a dense film or for a large molecule. The molecule reacts alone, inside the film. A second molecule, a surface, a charge or a radical can lower the barrier greatly. Other reactions, as where H goes to an atom that isn't bonded to M, weren't searched, and may be easier or end lower. These products too may lie lower once they have moved further apart. The top is the path's highest saddle, and the barrier counts from the lowest minimum found before it, which is usually the intact molecule near the bond or bound to M. Its way through the film to that minimum isn't included, and may be the slower step. The potential also proposed other forms of the molecule and of the products near the path's two ends, and the ways between those and the path weren't followed. The energy of reaction is that of the products' lowest form found, with the molecule that leaves taken to the gas. Where the film relaxed lower once the gas was taken away, energies count from that. Rates are for one bond, by harmonic transition-state theory, with no tunnelling or back reaction. Only the molecule, M, X and X's own H vibrate, none more softly than 60 cm⁻¹. A prefactor goes with the barrier as given, and so holds the zero-point term. The rate at 1 bar is the rate once there times the chance that a molecule is there, in equilibrium with an ideal gas, and free energies have each gas at 1 bar. The film needn't last at these temperatures.", "search": "The cells have 30 such bonds. The potential searched 24 at random, and 6 more whose tops or products were their cell's lowest in a quicker look at the rest. At the random ones it found a saddle at 22 and no path at 2. Those counts aren't DFT's.", "summary_eV": {"the lowest top over the free gas": {"r²SCAN+rVV10": 1.09, "r²SCAN": 1.3, "rev-vdW-DF2": 1.08, "PBE0-D3(BJ)": 1.29}, "the barrier at the bond with the lowest top": {"r²SCAN+rVV10": 1.51, "r²SCAN": 1.56, "rev-vdW-DF2": 1.48, "PBE0-D3(BJ)": 1.67}, "the lowest energy of reaction": {"r²SCAN+rVV10": -1.28, "r²SCAN": -1.19, "rev-vdW-DF2": -1.19, "PBE0-D3(BJ)": -1.13}, "a typical top over the free gas": {"r²SCAN+rVV10": 1.44, "r²SCAN": 1.63, "rev-vdW-DF2": 1.46, "PBE0-D3(BJ)": 1.55, "note": "It's over 3 bonds."}, "a typical barrier": {"r²SCAN+rVV10": 1.94, "r²SCAN": 1.95, "rev-vdW-DF2": 1.88, "PBE0-D3(BJ)": 2.01, "note": "It's over 3 bonds."}, "a typical energy of reaction": {"r²SCAN+rVV10": -1.06, "r²SCAN": -0.96, "rev-vdW-DF2": -0.95, "PBE0-D3(BJ)": -0.89, "note": "It's over 3 bonds."}}, "methods_agree_on": {"the sign of the lowest energy of reaction": true, "the sign of a typical energy of reaction": true, "the order of the bonds' tops": true, "the order of their energies of reaction": true}, "bonds": [{"cell": 1, "atoms_M_and_X": [4, 87], "chosen_for": "a low top", "outcome": "The path has one saddle. The barrier counts from another minimum of the molecule's, which lies 0.14 eV under the path's start.", "over_the_free_gas_and_the_bare_film_eV": {"before the top": {"r²SCAN+rVV10": -0.47, "r²SCAN": -0.31, "rev-vdW-DF2": -0.43, "PBE0-D3(BJ)": -0.44}, "top": {"r²SCAN+rVV10": 1.18, "r²SCAN": 1.38, "rev-vdW-DF2": 1.16, "PBE0-D3(BJ)": 1.29}, "products": {"r²SCAN+rVV10": -1.15, "r²SCAN": -1.06, "rev-vdW-DF2": -1.07, "PBE0-D3(BJ)": -0.99}}, "barrier_eV": {"r²SCAN+rVV10": 1.65, "r²SCAN": 1.7, "rev-vdW-DF2": 1.58, "PBE0-D3(BJ)": 1.74}, "r²SCAN+rVV10": {"zero-point_energies_to_add_eV": {"before the top": 0.05, "top": -0.05, "products": -0.16}, "top's_imaginary_wavenumber_with_the_rest_of_the_film_held_per_cm": 1108, "bare_film": {"M's_neighbours_Å": "H 1.50, N 1.76, C 1.87, C 1.87", "X's_neighbours_Å": "Si 1.50", "distances_Å": {"M–X": 1.5}, "Bader_charges": {"M": 2.83, "X": -0.68}, "gap_at_Γ_eV": {"r²SCAN+rVV10": 3.94, "PBE0-D3(BJ)": 5.49}}, "before the top": {"distances_Å": {"M–X": 1.5, "M–Y": 4.11, "Y–H": 0.97, "X–H": 3.17}, "Bader_charges": {"M": 2.84, "X": -0.68, "Y": -1.24, "H": 0.62}, "Y's_neighbours_Å": "H 0.97, H 0.97", "gap_at_Γ_eV": {"r²SCAN+rVV10": 3.93, "PBE0-D3(BJ)": 5.5}}, "top": {"distances_Å": {"M–X": 1.81, "M–Y": 1.92, "Y–H": 1.16, "X–H": 1.07}, "Bader_charges": {"M": 2.88, "X": -0.54, "Y": -1.36, "H": 0.48}, "gap_at_Γ_eV": {"r²SCAN+rVV10": 3.94, "PBE0-D3(BJ)": 5.5}}, "products": {"distances_Å": {"M–Y": 1.66}, "Bader_charges": {"M": 2.99, "Y": -1.45}, "Y's_neighbours_Å": "H 0.97, Si 1.66", "gap_at_Γ_eV": {"r²SCAN+rVV10": 3.93, "PBE0-D3(BJ)": 5.49}}, "atoms_about_M_at_the_top_Å": "Si(M) 0.00 0.00 0.00; N -1.12 -0.51 1.29; H(X) 1.70 0.01 -0.62; C -0.89 0.07 -1.64; C 0.33 1.81 0.50; O(Y) 0.84 -1.72 0.12; H(H) 1.65 -0.99 -0.25; H -0.16 0.72 -2.16; H -0.89 -0.92 -2.12; H 0.87 -2.13 1.02; Si -2.39 0.68 1.46; H 1.84 0.06 2.26; Si 0.17 1.85 2.32; H 2.56 1.40 -1.45; Si 1.83 2.86 0.12; H 2.16 -0.35 -2.68; N 2.32 2.39 -1.44; H -1.22 -3.52 0.33; N 0.29 -2.48 2.96; H 2.16 -3.50 -0.97", "rates": {"25 °C": {"log10_prefactor_per_s": 13.4, "log10_rate_once_there_per_s": -14.6, "log10_rate_at_1_bar_per_s": -14.6, "its_range_over_the_methods": [-17.1, -13.6], "free_energy_of_reaction_eV": -1.18}, "400 °C": {"log10_prefactor_per_s": 12.1, "log10_rate_once_there_per_s": -0.3, "log10_rate_at_1_bar_per_s": -3.2, "its_range_over_the_methods": [-4.7, -3.0], "free_energy_of_reaction_eV": -1.09}, "900 °C": {"log10_prefactor_per_s": 11.6, "log10_rate_once_there_per_s": 4.5, "log10_rate_at_1_bar_per_s": 0.5, "its_range_over_the_methods": [-0.3, 0.7], "free_energy_of_reaction_eV": -1.02}}}}, {"cell": 1, "atoms_M_and_X": [7, 95], "chosen_for": "being typical", "outcome": "The path has one saddle. The barrier counts from another minimum of the molecule's, which lies 0.03 eV under the path's start.", "over_the_free_gas_and_the_bare_film_eV": {"before the top": {"r²SCAN+rVV10": -0.47, "r²SCAN": -0.32, "rev-vdW-DF2": -0.43, "PBE0-D3(BJ)": -0.44}, "top": {"r²SCAN+rVV10": 1.46, "r²SCAN": 1.64, "rev-vdW-DF2": 1.49, "PBE0-D3(BJ)": 1.58}, "products": {"r²SCAN+rVV10": -1.11, "r²SCAN": -1.02, "rev-vdW-DF2": -1.02, "PBE0-D3(BJ)": -0.95}}, "barrier_eV": {"r²SCAN+rVV10": 1.93, "r²SCAN": 1.96, "rev-vdW-DF2": 1.92, "PBE0-D3(BJ)": 2.02}, "r²SCAN+rVV10": {"zero-point_energies_to_add_eV": {"before the top": 0.05, "top": -0.04, "products": -0.15}, "top's_imaginary_wavenumber_with_the_rest_of_the_film_held_per_cm": 1092, "bare_film": {"M's_neighbours_Å": "H 1.50, N 1.81, C 1.90, C 1.92", "X's_neighbours_Å": "Si 1.50", "distances_Å": {"M–X": 1.5}, "Bader_charges": {"M": 2.77, "X": -0.67}, "gap_at_Γ_eV": {"r²SCAN+rVV10": 3.94, "PBE0-D3(BJ)": 5.49}}, "before the top": {"distances_Å": {"M–X": 1.5, "M–Y": 4.36, "Y–H": 0.97, "X–H": 5.11}, "Bader_charges": {"M": 2.77, "X": -0.67, "Y": -1.24, "H": 0.61}, "Y's_neighbours_Å": "H 0.97, H 0.97", "gap_at_Γ_eV": {"r²SCAN+rVV10": 3.93, "PBE0-D3(BJ)": 5.5}}, "top": {"distances_Å": {"M–X": 1.77, "M–Y": 1.95, "Y–H": 1.29, "X–H": 0.96}, "Bader_charges": {"M": 2.84, "X": -0.46, "Y": -1.34, "H": 0.37}, "gap_at_Γ_eV": {"r²SCAN+rVV10": 3.95, "PBE0-D3(BJ)": 5.52}}, "products": {"distances_Å": {"M–Y": 1.66}, "Bader_charges": {"M": 2.93, "Y": -1.44}, "Y's_neighbours_Å": "H 0.97, Si 1.66", "gap_at_Γ_eV": {"r²SCAN+rVV10": 3.96, "PBE0-D3(BJ)": 5.52}}, "atoms_about_M_at_the_top_Å": "Si(M) 0.00 0.00 0.00; H(X) 1.28 -0.18 -1.20; N -0.97 -1.44 0.46; H(H) 1.72 -0.45 -0.40; C 0.24 1.60 1.00; O(Y) 1.62 -0.64 0.87; C -0.91 0.71 -1.60; H -0.30 1.61 -1.80; H -0.77 1.93 1.31; H 0.81 1.37 1.91; H 1.69 -1.61 1.00; H -0.13 -2.25 -1.62; Si -2.26 -1.81 -0.73; Si -0.37 -2.83 1.38; Si -0.74 -0.47 -3.06; H 2.51 1.81 -0.99; H 1.03 -3.09 0.91; N 1.88 2.54 -1.29; H 1.75 -0.65 -3.27; C 0.92 -0.35 -3.92; H 2.02 -2.74 -2.24; H 4.21 -1.68 1.49", "rates": {"25 °C": {"log10_prefactor_per_s": 13.1, "log10_rate_once_there_per_s": -19.6, "log10_rate_at_1_bar_per_s": -19.7, "its_range_over_the_methods": [-21.7, -19.6], "free_energy_of_reaction_eV": -1.12}, "400 °C": {"log10_prefactor_per_s": 11.9, "log10_rate_once_there_per_s": -2.5, "log10_rate_at_1_bar_per_s": -5.5, "its_range_over_the_methods": [-6.8, -5.5], "free_energy_of_reaction_eV": -1.01}, "900 °C": {"log10_prefactor_per_s": 11.6, "log10_rate_once_there_per_s": 3.3, "log10_rate_at_1_bar_per_s": -0.7, "its_range_over_the_methods": [-1.5, -0.7], "free_energy_of_reaction_eV": -0.91}}}}, {"cell": 1, "atoms_M_and_X": [21, 89], "chosen_for": "a low top", "outcome": "The path has one saddle. The barrier counts from another minimum of the molecule's, which lies 0.03 eV under the path's start. With the rest of the film held, the reacting atoms have no unstable vibration at the top, so their softest stands in for it, and any rate is rougher.", "over_the_free_gas_and_the_bare_film_eV": {"before the top": {"r²SCAN+rVV10": -0.42, "r²SCAN": -0.27, "rev-vdW-DF2": -0.4, "PBE0-D3(BJ)": -0.38}, "top": {"r²SCAN+rVV10": 1.09, "r²SCAN": 1.3, "rev-vdW-DF2": 1.08, "PBE0-D3(BJ)": 1.29}, "products": {"r²SCAN+rVV10": -1.18, "r²SCAN": -1.08, "rev-vdW-DF2": -1.1, "PBE0-D3(BJ)": -1.0}}, "barrier_eV": {"r²SCAN+rVV10": 1.51, "r²SCAN": 1.56, "rev-vdW-DF2": 1.48, "PBE0-D3(BJ)": 1.67}, "r²SCAN+rVV10": {"zero-point_energies_to_add_eV": {"before the top": 0.04, "top": -0.04, "products": -0.15}, "bare_film": {"M's_neighbours_Å": "H 1.49, N 1.75, N 1.84, C 1.89", "X's_neighbours_Å": "Si 1.49", "distances_Å": {"M–X": 1.49}, "Bader_charges": {"M": 2.89, "X": -0.69}, "gap_at_Γ_eV": {"r²SCAN+rVV10": 3.94, "PBE0-D3(BJ)": 5.49}}, "before the top": {"distances_Å": {"M–X": 1.49, "M–Y": 4.34, "Y–H": 0.97, "X–H": 3.92}, "Bader_charges": {"M": 2.89, "X": -0.68, "Y": -1.23, "H": 0.61}, "Y's_neighbours_Å": "H 0.97, H 0.97", "gap_at_Γ_eV": {"r²SCAN+rVV10": 3.83, "PBE0-D3(BJ)": 5.42}}, "top": {"distances_Å": {"M–X": 2.54, "M–Y": 2.69, "Y–H": 2.13, "X–H": 0.76}, "Bader_charges": {"M": 2.82, "X": -0.02, "Y": -1.4, "H": 0.02}, "other_bonds_changed": {"made": {"Si–O(Y)": 1}}, "gap_at_Γ_eV": {"r²SCAN+rVV10": 3.08, "PBE0-D3(BJ)": 4.61}}, "products": {"distances_Å": {"M–Y": 1.65}, "Bader_charges": {"M": 3.02, "Y": -1.47}, "Y's_neighbours_Å": "H 0.97, Si 1.65", "gap_at_Γ_eV": {"r²SCAN+rVV10": 4.01, "PBE0-D3(BJ)": 5.57}}, "atoms_about_M_at_the_top_Å": "Si(M) 0.00 0.00 0.00; N -1.63 0.30 -0.13; N 0.84 0.19 1.55; C 0.75 0.28 -1.66; H 1.35 1.15 -1.34; H(H) 0.40 -2.43 0.02; H(X) 1.08 -2.27 0.30; O(Y) -1.24 -2.01 -1.27; Si -2.52 -0.78 -1.39; H -0.76 -2.11 -2.09; H -0.30 -2.89 2.14; C -1.84 -0.32 -3.20; N 3.41 -1.54 0.19; N -3.47 -1.77 -0.23; H -2.97 -2.63 0.00; H 3.46 -1.89 1.14; H 1.73 -3.09 -2.48; H 2.59 -2.75 2.62; Si 3.57 -2.85 -0.96; H 2.56 -4.29 0.76; H 1.91 -4.69 -0.82; C 2.83 -4.41 -0.30", "rates": {"25 °C": {"log10_prefactor_per_s": 12.1, "log10_rate_once_there_per_s": -13.5, "log10_rate_at_1_bar_per_s": -13.5, "its_range_over_the_methods": [-16.3, -13.0], "free_energy_of_reaction_eV": -1.19}, "400 °C": {"log10_prefactor_per_s": 11.2, "log10_rate_once_there_per_s": -0.1, "log10_rate_at_1_bar_per_s": -2.5, "its_range_over_the_methods": [-4.0, -2.4], "free_energy_of_reaction_eV": -1.07}, "900 °C": {"log10_prefactor_per_s": 11.0, "log10_rate_once_there_per_s": 4.5, "log10_rate_at_1_bar_per_s": 1.3, "its_range_over_the_methods": [0.4, 1.3], "free_energy_of_reaction_eV": -0.96}}}}, {"cell": 1, "atoms_M_and_X": [23, 88], "chosen_for": "low products", "outcome": "The path has one saddle.", "over_the_free_gas_and_the_bare_film_eV": {"before the top": {"r²SCAN+rVV10": -0.4, "r²SCAN": -0.25, "rev-vdW-DF2": -0.36, "PBE0-D3(BJ)": -0.36}, "top": {"r²SCAN+rVV10": 1.23, "r²SCAN": 1.42, "rev-vdW-DF2": 1.25, "PBE0-D3(BJ)": 1.36}, "products": {"r²SCAN+rVV10": -1.28, "r²SCAN": -1.19, "rev-vdW-DF2": -1.19, "PBE0-D3(BJ)": -1.13}}, "barrier_eV": {"r²SCAN+rVV10": 1.62, "r²SCAN": 1.67, "rev-vdW-DF2": 1.6, "PBE0-D3(BJ)": 1.72}, "r²SCAN+rVV10": {"zero-point_energies_to_add_eV": {"before the top": 0.04, "top": -0.03, "products": -0.14}, "top's_imaginary_wavenumber_with_the_rest_of_the_film_held_per_cm": 1140, "bare_film": {"M's_neighbours_Å": "H 1.48, H 1.50, N 1.73, C 1.87", "X's_neighbours_Å": "Si 1.48", "distances_Å": {"M–X": 1.48}, "Bader_charges": {"M": 2.79, "X": -0.65}, "gap_at_Γ_eV": {"r²SCAN+rVV10": 3.94, "PBE0-D3(BJ)": 5.49}}, "before the top": {"distances_Å": {"M–X": 1.48, "M–Y": 3.46, "Y–H": 0.97, "X–H": 1.91}, "Bader_charges": {"M": 2.8, "X": -0.66, "Y": -1.24, "H": 0.62}, "Y's_neighbours_Å": "H 0.97, H 0.97", "gap_at_Γ_eV": {"r²SCAN+rVV10": 3.8, "PBE0-D3(BJ)": 5.36}}, "top": {"distances_Å": {"M–X": 1.69, "M–Y": 1.88, "Y–H": 1.17, "X–H": 1.1}, "Bader_charges": {"M": 2.89, "X": -0.56, "Y": -1.32, "H": 0.49}, "gap_at_Γ_eV": {"r²SCAN+rVV10": 3.88, "PBE0-D3(BJ)": 5.44}}, "products": {"distances_Å": {"M–Y": 1.62}, "Bader_charges": {"M": 2.97, "Y": -1.5}, "Y's_neighbours_Å": "H 0.99, Si 1.62", "gap_at_Γ_eV": {"r²SCAN+rVV10": 4.02, "PBE0-D3(BJ)": 5.58}}, "atoms_about_M_at_the_top_Å": "Si(M) 0.00 0.00 0.00; H 0.81 -0.95 -0.86; H(X) -0.37 1.05 1.27; N -0.13 1.28 -1.15; H(H) 0.69 0.86 1.49; O(Y) 1.51 0.12 1.12; C -1.56 -1.05 0.23; H -0.49 2.19 -0.86; H 2.28 0.50 0.64; Si -0.31 0.84 -2.82; H 1.16 -2.53 1.05; Si -2.48 -0.90 -1.40; N -2.43 0.40 2.86; N 0.11 -0.62 3.74; H 0.70 2.52 2.98; H 4.10 -1.02 1.82", "rates": {"25 °C": {"log10_prefactor_per_s": 12.6, "log10_rate_once_there_per_s": -14.9, "log10_rate_at_1_bar_per_s": -15.1, "its_range_over_the_methods": [-18.1, -15.1], "free_energy_of_reaction_eV": -1.28}, "400 °C": {"log10_prefactor_per_s": 11.5, "log10_rate_once_there_per_s": -0.7, "log10_rate_at_1_bar_per_s": -3.7, "its_range_over_the_methods": [-5.1, -3.7], "free_energy_of_reaction_eV": -1.14}, "900 °C": {"log10_prefactor_per_s": 11.1, "log10_rate_once_there_per_s": 4.1, "log10_rate_at_1_bar_per_s": 0.3, "its_range_over_the_methods": [-0.5, 0.3], "free_energy_of_reaction_eV": -0.98}}}}, {"cell": 2, "atoms_M_and_X": [18, 95], "chosen_for": "being typical", "outcome": "The path has one saddle.", "over_the_free_gas_and_the_bare_film_eV": {"before the top": {"r²SCAN+rVV10": -0.36, "r²SCAN": -0.17, "rev-vdW-DF2": -0.26, "PBE0-D3(BJ)": -0.32}, "top": {"r²SCAN+rVV10": 1.4, "r²SCAN": 1.59, "rev-vdW-DF2": 1.4, "PBE0-D3(BJ)": 1.51}, "products": {"r²SCAN+rVV10": -1.05, "r²SCAN": -0.96, "rev-vdW-DF2": -0.96, "PBE0-D3(BJ)": -0.89}}, "barrier_eV": {"r²SCAN+rVV10": 1.76, "r²SCAN": 1.76, "rev-vdW-DF2": 1.65, "PBE0-D3(BJ)": 1.83}, "r²SCAN+rVV10": {"zero-point_energies_to_add_eV": {"before the top": 0.07, "top": -0.04, "products": -0.15}, "top's_imaginary_wavenumber_with_the_rest_of_the_film_held_per_cm": 874, "bare_film": {"M's_neighbours_Å": "H 1.49, C 1.86, C 1.86, C 1.89", "X's_neighbours_Å": "Si 1.49", "distances_Å": {"M–X": 1.49}, "Bader_charges": {"M": 2.74, "X": -0.67}, "gap_at_Γ_eV": {"r²SCAN+rVV10": 3.89, "PBE0-D3(BJ)": 5.46}}, "before the top": {"distances_Å": {"M–X": 1.5, "M–Y": 3.71, "Y–H": 0.97, "X–H": 1.83}, "Bader_charges": {"M": 2.74, "X": -0.68, "Y": -1.25, "H": 0.61}, "Y's_neighbours_Å": "H 0.97, H 0.97", "gap_at_Γ_eV": {"r²SCAN+rVV10": 3.88, "PBE0-D3(BJ)": 5.46}}, "top": {"distances_Å": {"M–X": 1.76, "M–Y": 1.95, "Y–H": 1.1, "X–H": 1.17}, "Bader_charges": {"M": 2.79, "X": -0.58, "Y": -1.34, "H": 0.52}, "gap_at_Γ_eV": {"r²SCAN+rVV10": 3.87, "PBE0-D3(BJ)": 5.42}}, "products": {"distances_Å": {"M–Y": 1.66}, "Bader_charges": {"M": 2.91, "Y": -1.45}, "Y's_neighbours_Å": "H 0.97, Si 1.66", "gap_at_Γ_eV": {"r²SCAN+rVV10": 3.92, "PBE0-D3(BJ)": 5.5}}, "atoms_about_M_at_the_top_Å": "Si(M) 0.00 0.00 0.00; H(X) 0.04 1.44 1.00; C -0.94 -0.89 1.36; C 1.89 -0.05 0.16; C -0.31 -1.13 -1.53; H(H) -0.71 1.80 0.19; O(Y) -1.05 1.44 -0.80; H -0.47 -0.44 2.23; H -1.99 1.19 -0.79; H -1.39 -1.33 -1.56; H 2.29 0.87 0.58; H -3.04 0.45 0.29; H 0.61 1.89 -2.73; C 0.04 1.35 -3.49; H -0.99 1.71 -3.43; H -1.86 2.12 2.94; H 0.05 4.12 -1.08; H -3.40 2.48 1.22; H -1.41 4.14 1.26; H -3.01 3.66 -1.07", "rates": {"25 °C": {"log10_prefactor_per_s": 14.2, "log10_rate_once_there_per_s": -15.5, "log10_rate_at_1_bar_per_s": -17.6, "its_range_over_the_methods": [-21.0, -17.6], "free_energy_of_reaction_eV": -1.06}, "400 °C": {"log10_prefactor_per_s": 13.0, "log10_rate_once_there_per_s": -0.1, "log10_rate_at_1_bar_per_s": -5.0, "its_range_over_the_methods": [-6.5, -5.0], "free_energy_of_reaction_eV": -0.96}, "900 °C": {"log10_prefactor_per_s": 12.6, "log10_rate_once_there_per_s": 5.1, "log10_rate_at_1_bar_per_s": -0.5, "its_range_over_the_methods": [-1.3, -0.5], "free_energy_of_reaction_eV": -0.87}}}}, {"cell": 3, "atoms_M_and_X": [32, 93], "chosen_for": "being typical", "outcome": "The path has one saddle. The barrier counts from another minimum of the molecule's, which lies 0.15 eV under the path's start.", "over_the_free_gas_and_the_bare_film_eV": {"before the top": {"r²SCAN+rVV10": -0.66, "r²SCAN": -0.48, "rev-vdW-DF2": -0.59, "PBE0-D3(BJ)": -0.64}, "top": {"r²SCAN+rVV10": 1.46, "r²SCAN": 1.67, "rev-vdW-DF2": 1.49, "PBE0-D3(BJ)": 1.55}, "products": {"r²SCAN+rVV10": -1.01, "r²SCAN": -0.89, "rev-vdW-DF2": -0.88, "PBE0-D3(BJ)": -0.83}}, "barrier_eV": {"r²SCAN+rVV10": 2.12, "r²SCAN": 2.15, "rev-vdW-DF2": 2.08, "PBE0-D3(BJ)": 2.19}, "r²SCAN+rVV10": {"zero-point_energies_to_add_eV": {"before the top": 0.09, "top": -0.02, "products": -0.14}, "top's_imaginary_wavenumber_with_the_rest_of_the_film_held_per_cm": 1018, "bare_film": {"M's_neighbours_Å": "H 1.49, N 1.74, C 1.90, C 1.92", "X's_neighbours_Å": "Si 1.49", "distances_Å": {"M–X": 1.49}, "Bader_charges": {"M": 2.8, "X": -0.67}, "gap_at_Γ_eV": {"r²SCAN+rVV10": 4.08, "PBE0-D3(BJ)": 5.67}}, "before the top": {"distances_Å": {"M–X": 1.49, "M–Y": 5.8, "Y–H": 0.98, "X–H": 6.46}, "Bader_charges": {"M": 2.8, "X": -0.67, "Y": -1.27, "H": 0.63}, "Y's_neighbours_Å": "H 0.97, H 0.98", "gap_at_Γ_eV": {"r²SCAN+rVV10": 4.09, "PBE0-D3(BJ)": 5.68}}, "top": {"distances_Å": {"M–X": 1.74, "M–Y": 1.98, "Y–H": 1.26, "X–H": 0.97}, "Bader_charges": {"M": 2.88, "X": -0.49, "Y": -1.29, "H": 0.38}, "gap_at_Γ_eV": {"r²SCAN+rVV10": 4.08, "PBE0-D3(BJ)": 5.66}}, "products": {"distances_Å": {"M–Y": 1.66}, "Bader_charges": {"M": 2.95, "Y": -1.46}, "Y's_neighbours_Å": "H 0.97, Si 1.66", "gap_at_Γ_eV": {"r²SCAN+rVV10": 4.04, "PBE0-D3(BJ)": 5.63}}, "atoms_about_M_at_the_top_Å": "Si(M) 0.00 0.00 0.00; H(X) -0.91 -1.40 -0.51; N 0.84 -0.96 1.20; H(H) -0.11 -1.45 -1.05; C 0.81 1.59 -0.65; C -1.68 0.56 0.84; O(Y) 0.96 -0.93 -1.46; H 1.14 -0.40 2.00; H 1.72 -1.32 -1.01; H 1.88 1.35 -0.74; N -1.47 0.70 -1.91; Si -2.39 1.43 -0.63; Si 0.01 1.55 -2.44; Si 0.18 -2.50 1.63; Si -2.59 -0.92 1.51; N -1.56 -2.33 1.84; H 0.78 -3.31 -0.65; H -0.22 -2.63 -2.34; H -1.65 -3.26 -0.71; C 0.67 -3.80 0.33; H 0.13 -0.44 -3.97; N -3.76 -1.43 0.37; N -2.58 -3.50 -1.06; C -0.52 -3.22 -3.20; H 2.81 -1.64 -3.46", "rates": {"25 °C": {"log10_prefactor_per_s": 13.8, "log10_rate_once_there_per_s": -22.0, "log10_rate_at_1_bar_per_s": -22.0, "its_range_over_the_methods": [-23.2, -21.3], "free_energy_of_reaction_eV": -1.0}, "400 °C": {"log10_prefactor_per_s": 12.8, "log10_rate_once_there_per_s": -3.1, "log10_rate_at_1_bar_per_s": -5.8, "its_range_over_the_methods": [-7.4, -5.8], "free_energy_of_reaction_eV": -0.86}, "900 °C": {"log10_prefactor_per_s": 12.5, "log10_rate_once_there_per_s": 3.3, "log10_rate_at_1_bar_per_s": -1.1, "its_range_over_the_methods": [-2.0, -1.1], "free_energy_of_reaction_eV": -0.71}}}}], "run_times": ["r²SCAN+rVV10 relaxation of the film alone, in VASP, 3 runs (140 atoms): 214 to 271 s each on 16 vCPUs (AMD EPYC, Intel Xeon).", "a search for the reaction's paths with the learned potential PET-MAD and D3(BJ), 3 runs (143 atoms): 5,104 to 8,326 s each on 8 vCPUs (AMD EPYC).", "r²SCAN+rVV10 search for the saddle and its two sides, in VASP, with the learned potential PET-MAD choosing the steps, 6 runs (143 atoms): 1,576 to 3,433 s each on 16 vCPUs (AMD EPYC, Intel Xeon).", "r²SCAN+rVV10 relaxation of the products, in VASP, with the learned potential PET-MAD choosing the steps, 12 runs (141 atoms): 148 to 444 s each on 16 vCPUs (AMD EPYC, Intel Xeon).", "single points in r²SCAN+rVV10, then rev-vdW-DF2, then r²SCAN, then PBE0-D3(BJ), in VASP, 23 runs (2 to 143 atoms): 158 to 1,786 s each on 16 vCPUs (AMD EPYC, Intel Xeon).", "r²SCAN+rVV10 vibrations of the reacting atoms, by finite differences, in VASP, 24 runs (140 to 143 atoms): 483 to 2,015 s each on 16 vCPUs (AMD EPYC, Intel Xeon).", "r²SCAN+rVV10 single points with no spin, opposed spins and as a triplet, in VASP, 12 runs (141 to 143 atoms): 442 to 703 s each on 16 vCPUs (AMD EPYC, Intel Xeon).", "r²SCAN+rVV10 relaxation of the film once the gas is taken out, in VASP, with the learned potential PET-MAD choosing the steps, 6 runs (140 atoms): 179 to 378 s each on 16 vCPUs (AMD EPYC, Intel Xeon).", "r²SCAN+rVV10 relaxation and vibrations of the free gas, in VASP, 2 runs (2 to 3 atoms): 198 to 507 s each on 16 vCPUs (AMD EPYC, Intel Xeon)."]}